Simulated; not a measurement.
{"formula": "Ca2Ga", "space_group": "P-62m", "property": "relaxed structure and formation energy", "method": {"name": "r²SCAN", "program": "our DFT code", "known_error": "On alloys and other crystals with few anions or none in our tests, it missed measured formation enthalpies by 0.05 eV per atom and volumes by 1.5% on average. Its competing phases and elements may have used any of our builds. Put on one zero, their energies agreed within 0.13 meV per atom in nine of ten, but about one magnetic run in fifty ended in another state."}, "notes": ["A learned potential took the relaxation's first steps, and DFT finished it. No distortion of lower symmetry was looked for, except any that an order of spins or orbitals brings, so the crystal may be unstable against one.", "The hull is built from a list of measured and predicted phases of these elements, in the same method. Most of those were relaxed by a learned potential and then loosely by DFT, which in a few left the potential's cell as it was.", "The states at the Fermi level are averaged over about 0.1 eV.", "A label such as Ca1 counts that element's sites, in the structure's order.", "The formation energy is relative to fcc Ca and α-Ga."], "values": {"formation_energy_eV_per_atom": -0.359, "energy_above_hull_meV_per_atom": 47, "cohesive_energy_eV_per_atom": 2.69, "band_gap_eV": 0.0, "states_at_fermi_level_per_eV_per_atom": 0.75, "unenhanced_sommerfeld_coefficient_mJ_per_K2_per_mol_of_atoms": 1.76, "density_g_per_cm3": 2.78, "volume_Å3_per_atom": 29.83, "magnetic_order": "none", "dimensions_of_bonding": 3, "is_polar": false, "nearest_neighbours_Å": {"Ca–Ga": 3.05}, "neighbours": {"Ca1": "5 Ga (4 at 3.35 and 1 at 3.49 Å) and 6 Ca (2 at 3.57 and 4 at 3.70 Å)", "Ca2": "4 Ga (2 at 3.05 and 2 at 3.25 Å) and 6 Ca (2 at 3.57 and 4 at 3.70 Å)", "Ga1": "9 Ca (6 at 3.05 and 3 at 3.49 Å)", "Ga2": "9 Ca (3 at 3.25 and 6 at 3.35 Å)"}, "lowest_mixture_of_other_formulas": [{"formula": "Ca28Ga11", "space_group": "Imm2", "share_of_atoms": 0.722, "formation_energy_eV_per_atom": -0.362, "structure_is_from": "the Materials Project"}, {"formula": "Ca8Ga7", "space_group": "P2_13", "share_of_atoms": 0.278, "formation_energy_eV_per_atom": -0.519, "structure_is_by_analogy": true}], "energy_above_that_mixture_meV_per_atom": 47}, "structure": {"cell": {"a": 8.633, "c": 4.16}, "sites": [["Ca", "3f", 0.4046, 0, 0], ["Ca", "3g", 0.7414, 0, 0.5], ["Ga", "1a", 0, 0, 0], ["Ga", "2d", "1/3", "2/3", 0.5]], "relaxed_in": "r²SCAN", "before_relaxation": {"source": "a guess, made by putting other elements into another crystal's structure, and relaxing or resizing it with learned potentials", "space_group": "P-62m", "cell": {"a": 8.719, "c": 4.034}, "sites": [["Ca", "3f", 0.4021, 0, 0], ["Ca", "3g", 0.7376, 0, 0.5], ["Ga", "1a", 0, 0, 0], ["Ga", "2d", "1/3", "2/3", 0.5]]}}, "repeats": [{"of": "relaxation and ground state", "report": ["VASP relaxed Ca₂Ga again in r²SCAN, from our DFT code's structure but with its own starting spins, with VASP's own PAW files and energies of the elements. Our DFT code's values are in brackets.", "It has space group P-62m, with a = 8.653 Å (8.633 Å), c = 4.127 Å (4.160 Å), and no atom shifted by more than 0.004 Å within the cell.", "Formation energy: −0.365 eV per atom (−0.359).", "Volume: 29.74 Å³ per atom (29.83).", "Gap: 0.00 eV (0.00)."], "run_times": {"this_calculation": ["The learned potential PET-OMat, finite-difference Hessian to precondition DFT's relaxation, 2 runs (9 atoms): 9 to 11 s each on 4 vCPUs (Intel Xeon)."]}}], "notes_on_the_results": {"notes": ["Another structure of this formula, one built by analogy with a form of Ca₂In, in space group Pnma, lies 25 meV per atom below the crystal. That structure has a formation energy of −0.385 eV per atom and 29.0 Å³ per atom, and is listed with 12 atoms in its primitive cell. On its own mesh of k-points, that structure's gap is zero in r²SCAN.", "The relaxed crystal is itself among the listed phases, one built by analogy with a form of Mg₂Ga.", "No lower state came from starting with parallel or opposed spins."]}, "run_times": {"relaxation_and_ground_state": ["The learned potential PET-MAD, first guess at the structure, which DFT may not use (9 atoms): 14 s on 4 vCPUs (AMD EPYC).", "Our DFT code, r²SCAN single point, 9 runs: from 12 s (9 atoms, 144 k-points, light settings) to 43 s (18 atoms, 80 k-points, spin-polarised, light settings) on 4 vCPUs (Intel Xeon), summing to 4.2 min.", "Our DFT code, r²SCAN single point (18 atoms, 72 k-points, spin-polarised, light settings): 21 s on 16 vCPUs (AMD EPYC).", "Our DFT code, r²SCAN relaxation (9 atoms, 225 k-points, 5 steps): 11 s on 16 vCPUs (AMD EPYC).", "Our DFT code, r²SCAN single point with band energies (9 atoms, 250 k-points, bands at 98 k-points): 22 s on 16 vCPUs (Intel Xeon).", "Together these used 32 vCPU-minutes."]}}